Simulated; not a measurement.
{"formula": "KCuZrSe3", "space_group": "Cmcm", "property": "point defect", "of": {"defect": "interstitial Se"}, "method": {"name": "HSE06 supercell at one k-point, with the atoms held where r²SCAN left them after a search in PBEsol, and corrected for its size", "program": "VASP 6.6.1, with our DFT code for the band gap and the permittivities, and pydefect 0.10.1 for the correction"}, "notes": ["Charges from 0 to −2 were calculated, in a supercell of 60 atoms whose images lie 10.2 Å apart. There, at one mean-value k-point, away from Γ, VASP relaxed nine defect structures with PBEsol, and then, with r²SCAN, the best at each charge that the defect held. A relaxation stops, often at its first step in the second functional, once it is predicted to gain under 4 meV more in the first or 8 meV in the second, and that gain is counted. One that runs out of steps may have up to 50 meV left. The size correction (after Kumagai and Oba) uses a static permittivity of 8 to 137 by axis, from our DFT code's perturbation theory with r²SCAN. That functional gives this crystal a direct gap of only 0.51 eV, so the permittivity is a rough one, from a coarse k-mesh that avoids the points of high symmetry.", "Only its likeliest places were calculated, so a lower one may have been missed. Only the nearest neighbours are listed, so longer bonds may be left out.", "The remaining notes are on the crystal's structure and ground state.", "r²SCAN puts Cu's and Ag's filled d levels too high, so such a compound's gap is typically 0.6 to 1.1 eV too narrow, and can close."], "caution": "Some of these results are doubtful; see the notes after them.", "structure": {"cell": {"a": 3.898, "b": 14.682, "c": 10.206}, "sites": [["K", "4c", 0, 0.2519, 0.25], ["Cu", "4c", 0, 0.5328, 0.25], ["Zr", "4a", 0, 0, 0], ["Se", "4c", 0, 0.9328, 0.25], ["Se", "8f", 0, 0.3765, 0.5541]], "relaxed_in": "r²SCAN", "starting_structure": "a calculated one from the Materials Project"}, "values": {"host_band_gap_eV": 1.01, "stable_charges": [0], "further_charges_may_be_stable": true, "transition_levels": []}, "ground_state": {"method": "r²SCAN", "program": "our DFT code", "energy_above_hull_meV_per_atom": 0, "magnetic_order": "none"}, "notes_on_the_results": {"notes": ["VASP then ran HSE06 on two of the defect's structures and on the perfect cell, with the atoms held. Those are the states that were stable in r²SCAN or might become so, and the hybrid hasn't tested any other charge. The valence-band top is the perfect cell's highest level, moved by r²SCAN's step from its k-point to the true top, and the gap of 1.0 eV is HSE06's by our DFT code.", "The defect is neutral at every Fermi level, with no level found in the gap. No positive state was found to be stable in the gap. No negative state was found to be stable in the gap (though the crossing (0/−2) lies only 0.23 eV inside the conduction band).", "Counting from the valence-band top, the study from r²SCAN's energies, in the same gap, has no level in the gap.", "At a charge of 0, it has 2 Se at 2.46 to 2.62 Å and 1 Zr at 2.55 Å.", "No run was made at a positive charge, since the search stops where PBEsol shows no level of the defect's own for more holes, so such a state isn't ruled out. Not every starting structure settled in the search for a distortion that traps a hole at a charge of −2, so a lower state at a charge of −1 may have been missed."], "on_the_method": {"known_error": "This sort of defect wasn't checked systematically, but donors' levels deeper than 0.1 eV were 0.3 eV from measured ones on average, and anion vacancies' 0.5 eV."}}, "run_times": {"this_property": ["Our DFT code, r²SCAN single point (12 atoms, 48 k-points): 15 s on 4 vCPUs (Intel Xeon Platinum 8488C).", "Our DFT code, HSE06 single point with band energies (12 atoms, 81 k-points, bands at 3 k-points): 5.0 min on 16 vCPUs (Intel Xeon).", "Our DFT code, r²SCAN single point with band energies (12 atoms, 81 k-points, bands at 4 k-points): 9 s on 4 vCPUs (AMD EPYC).", "Our DFT code, r²SCAN DFPT permittivity and Born charges with their ground state (12 atoms, 48 k-points): 2.6 min on 16 vCPUs (AMD EPYC).", "Our DFT code, r²SCAN DFPT Γ-point phonons with their ground state (12 atoms, 48 k-points): 41 min on 16 vCPUs (Intel Xeon).", "pydefect, finite-size charge corrections, 6 runs: 2 to 4 s each on 4 vCPUs, summing to 16 s.", "Its runs, timed or not, include those on the perfect crystal, and the semilocal search for the defect's structures."]}}